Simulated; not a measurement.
{"material": "P3₂21 SiO₂(10-10) on P6₃/mmc Ru(0001)", "what": "A dielectric film's permittivity, and the inverse capacitance of its ideal interface, calculated in r²SCAN+rVV10", "check_against_measurements": "The interface capacitance from this method failed its check against measurements, so it is only an ideal, abrupt interface's and shouldn't be taken for a real device's. On six measured capacitors it did worse than guessing, being about 60 m²/F too low for two of amorphous Al₂O₃, for which sapphire stood in, and from 7 too low to 9 too high for the others. The permittivities were far better than guessing, but also missed the bars that were set beforehand: the static one through a few crystals with soft modes, and the electronic one narrowly.", "cell": {"method": "Both lattices are from r²SCAN+rVV10 in VASP, and the electrode is strained to fit the film. This is the pair's smallest fit, whose faces needn't be those that would grow. The learned potential PET-MAD, with D3's dispersion, relaxed 32 placings and chose the endings and how the two lie. r²SCAN+rVV10 in our DFT code then relaxed the stack to 0.01 eV/Å, within any symmetry that it nearly had, and with the electrode's last 3 Å held where that potential left it. The DFT runs have no spin. It wasn't searched for unstable modes, and nothing tests whether the two would react.", "film": {"bulk_lattice_lengths_A": [4.874, 4.874, 5.383], "atoms": 45, "thickness_between_outer_atoms_A": 20.0, "plane_at_the_interface_before_relaxing": "1 O"}, "electrode": {"bulk_lattice_lengths_A": [2.699, 2.699, 4.267], "atoms": 24, "thickness_between_outer_atoms_A": 10.4, "plane_at_the_interface_before_relaxing": "4 Ru", "strain_in_the_plane": "+4.2% and −0.3%"}, "shortest_distance_across": "2.15 Å, from the electrode's Ru to the film's O"}, "definitions": "The permittivity is along the film's normal. For a film of thickness t, 1/C per area is t/(ε ε₀) plus this one interface's inverse capacitance, and a capacitor's other interface adds its own. t counts from where the film would begin if all its atoms had the density of its middle, and each Å by which that plane is moved into the film adds 11.29/ε m²/F. A negative value only means that the film acts thinner than t. The added oxide thickness is the same quantity in Å of SiO₂. The electrode's imperfect screening is included. A small part of that, the Fermi level's rise within its bands, was worked out from its levels outside the program. Here t counts from 1.06 Å above the electrode's highest atom. Our DFT code's own output counts t from the input's dielectric_boundary, midway between the two sides, and lacks that small part, so it prints another value.", "with_relaxed_ions": {"method": "r²SCAN+rVV10, on 6×5 k-points with 0.15 eV of Gaussian smearing. A charged sheet over the film draws in 3×10¹² electrons per cm², and the values come from a straight line through the potential's change in the film. The ions relax in its field, at 0 K, with the film free along its normal and in shear but clamped in its plane. Constant forces cancel those that the first relaxation left.", "program": "Our DFT code (PAW, 500 eV)", "known_error": "The permittivity was a median of 4% from measurements at room temperature, on 39 crystals, but four of the five measured above 30 came out 18 to 110% too high. The inverse capacitance failed its check, and in trials on about 40 stacks a thicker film, a tighter relaxation or an electrode's finer k-mesh moved it by up to 0.8 m²/F, but for one that then fell into another structure.", "warnings": ["Some of these results are doubtful; see the notes after them."], "errors_from_the_lines_bend_and_any_leak_alone": {"permittivity": 0.08, "inverse_capacitance_m2_per_F": 0.5}, "static_permittivity": 4.6, "inverse_interface_capacitance_m2_per_F": -1.6, "added_oxide_thickness_A": -0.5, "notes_on_the_results": {"warnings": ["The gate stack's results may be inaccurate because the permittivity varies by 1.8% near the middle of the film. Use a thicker film of one material."]}}, "with_frozen_ions": {"method": "r²SCAN+rVV10, on 6×5 k-points with 0.15 eV of Gaussian smearing. A charged sheet over the film draws in 3×10¹² electrons per cm², and the values come from a straight line through the potential's change in the film. The ions are frozen.", "program": "Our DFT code (PAW, 500 eV)", "known_error": "The permittivity was 5% too high on average, against 36 measured crystals. This inverse capacitance wasn't compared with measurements. A k-mesh twice as fine moved it by up to 0.3 m²/F on ten electrodes. VASP repeated it within 0.5 on five of the six stacks that had a value in both codes.", "errors_from_the_lines_bend_and_any_leak_alone": {"permittivity": 0.006, "inverse_capacitance_m2_per_F": 0.1}, "electronic_permittivity": 2.43, "inverse_interface_capacitance_m2_per_F": -3.1, "added_oxide_thickness_A": -1.1}, "bulk_crystal": {"method": "The dielectric response of the film's bulk crystal in r²SCAN+rVV10, along the film's normal, at 0 K and in a fixed cell", "program": "our DFT code", "known_error": "Against measurements, the electronic value was 5% too high on average (41 crystals). The static one was a median of 5% off (43), but up to 60% too high where a mode is soft, and over three times too high in rutile.", "pressure_at_this_lattice_GPa": -0.2, "static_permittivity": 4.51, "electronic_permittivity": 2.43}, "structure": {"about": "As relaxed above. The first 45 atoms are the film's.", "cell_in_the_plane_A": [[4.874, 0.0], [0.0, 5.383]], "symbols": "O Si O O O Si Si O O O Si O O O Si Si O O O Si O O O Si Si O O O Si O O O Si Si O O O Si O O O Si Si O O Ru Ru Ru Ru Ru Ru Ru Ru Ru Ru Ru Ru Ru Ru Ru Ru Ru Ru Ru Ru Ru Ru Ru Ru", "positions_A": "3.71 4.92 38.06; 4.54 3.85 37.40; 4.17 2.30 37.23; 1.01 4.13 36.55; 2.11 1.12 35.99; 3.60 1.68 35.84; 1.15 5.33 35.45; 4.56 0.56 35.19; 3.57 2.97 34.82; 1.71 4.70 34.08; 2.69 3.51 33.59; 1.80 2.28 33.02; 3.66 4.09 32.44; 4.65 1.08 31.85; 1.25 1.68 31.63; 3.69 -0.11 31.33; 2.21 0.49 31.10; 1.23 2.88 30.54; 4.23 4.66 29.94; 0.29 3.47 29.37; 4.24 2.28 28.81; 1.23 4.07 28.20; 2.21 1.08 27.65; 3.69 1.68 27.42; 1.25 -0.11 27.12; 4.65 0.49 26.89; 3.66 2.87 26.33; 1.81 4.68 25.72; 2.73 3.48 25.16; 1.78 2.30 24.59; 3.67 4.06 23.99; 4.64 1.08 23.45; 1.24 1.68 23.20; 3.68 -0.11 22.92; 2.20 0.48 22.71; 1.20 2.84 22.08; 4.23 4.68 21.52; 0.17 3.40 20.96; 4.01 2.20 20.60; 0.94 3.82 19.61; 2.11 0.74 19.55; 3.45 1.56 19.24; 1.18 5.11 18.64; 4.56 0.53 18.57; 3.19 2.70 18.11; 1.12 0.58 6.00; 1.96 1.92 8.03; 1.14 0.58 10.14; 1.97 1.92 12.26; 1.15 0.59 14.38; 2.06 1.98 16.39; 1.12 3.27 6.00; 1.96 4.61 8.03; 1.14 3.27 10.13; 1.97 4.61 12.26; 1.14 3.28 14.37; 1.93 4.66 16.39; 3.56 1.92 6.00; 4.40 3.27 8.03; 3.58 1.92 10.14; 4.41 3.27 12.26; 3.58 1.92 14.36; 4.34 3.25 16.38; 3.56 4.61 6.00; 4.40 0.58 8.03; 3.58 4.61 10.14; 4.42 0.58 12.26; 3.59 4.61 14.34; 4.40 0.56 16.36"}, "run_times": ["structure search with the learned potential PET-MAD and D3 (69 atoms): 250 s on 16 vCPUs (AMD EPYC).", "r²SCAN+rVV10 relaxation of the stack in our DFT code (69 atoms): 301 s on 16 vCPUs (AMD EPYC).", "r²SCAN+rVV10 gating of the stack with frozen ions in our DFT code (69 atoms): 273 s on 16 vCPUs (AMD EPYC).", "r²SCAN+rVV10 gating of the stack with relaxed ions in our DFT code (69 atoms): 933 s on 32 vCPUs (AMD EPYC).", "r²SCAN+rVV10 dielectric response of the bulk crystal in our DFT code (9 atoms): 28 s on 16 vCPUs (AMD EPYC)."]}